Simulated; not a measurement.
{"step": "Ir(PF3)* → Ir* + PF3*", "covered_by": "P*, 16 in the cell, or 10.2 a nm²", "face": "IrSi(011)", "about": "Part of a network of reactions for the thermal atomic layer deposition of IrSi on itself. The slab was cut from the crystal at rev-vdW-DF2's lattice (a = 5.556, b = 3.295, c = 6.265 Å), and is 7.4 Å thick, with its lowest 50% of atoms held and Si outermost. In rev-vdW-DF2 it had the lowest surface energy, by only 1 to 3%, of 38 endings of 9 low-index faces that aren't polar, each in its smallest cell, at chemical potentials midway between those of the film's equilibria with its two neighbouring solids. In rev-vdW-DF2's tests of this slab with Cl, CO and an adatom, a finer k-mesh than the energies' moved an energy of adsorption by up to 0.03 eV (1.6%), and more held layers by 0.07 eV (4.1%), where the percentages are of those energies' mean size.", "method": "Plane-wave PAW DFT in our DFT code. rev-vdW-DF2 made the structures and vibrations, from starts that learned potentials proposed, and r²SCAN+rVV10, optB88-vdW and RPBE are single points on those structures. optB88-vdW is close kin to rev-vdW-DF2, so their agreement shows little. RPBE has no dispersion, so it binds large fragments too weakly, to the slab and to each other. A star marks what is adsorbed. Energies are electronic, with no zero-point energy unless they say so. PET-MAD ran with D3 dispersion. The slab is Ir48Si48, with its lowest 48 atoms held, in a cell of 1.57 nm² by 27.5 Å, with a dipole correction. Its k-mesh is 2×2 shifted for structures and 2×2 shifted for energies, which are extrapolated from a Gaussian smearing of 0.2 eV. Each energy had a search for lower electronic states. rev-vdW-DF2's also tested for a magnet, and the other methods have spin only where it found one. In a bond or a structure the slab's atoms are marked (s) and the layer's (l), and z is from the slab's highest atom under the layer alone. Atoms count as bonded within 1.22 times the sum of their covalent radii plus 0.1 Å, and hollows of different stacking aren't told apart. Wavenumbers are with the slab held still, so by the reduced mass the stretch of a bond to one of its atoms is too low, by up to about half where that atom is much the lighter. The layer is held still too, so the stretch of a heavy atom's bond to one of its light atoms can be several times too low. The layer serves as the surface. Its atoms stay near their places in the lowest arrangement found in which all touch the slab, and none of the slab's moves by over about 1.8 Å. Each energy is taken against that layer alone. Whatever the equation names is added to the whole layer. Whether such a layer would form, or last at a process's temperature, isn't tested here. Each reactant and product is at its lowest found, in a cell of its own with the whole layer.", "the_layer_alone_in_rev-vdW-DF2": {"copies_by_their_bonds": {"P to 2 Ir": 8, "P to 1 Si": 8}, "contacts_of_bonding_length_between_copies": {"P–P": 16}}, "search": "The learned potential PET-MAD began 18 scans and 40 guesses with the bonds half made, and refined the lowest. DFT tried 2 of its lowest paths, and a lower one may exist. Moves between sites are taken to be faster than the step.", "known_errors": ["Against 15 barriers of small molecules on Ru, Rh, Ir and NiAl, derived from measurements (three are those of functionals that match molecular beams, one of them RPBE), the mean absolute error was 0.41 eV (46% of the mean size) in rev-vdW-DF2, 0.50 (55%) in r²SCAN+rVV10, 0.35 (39%) in optB88-vdW and 0.16 (18%) in RPBE. On average rev-vdW-DF2 put the 7 from the gas 0.56 eV (77%) too low, the 5 splittings on the surface 0.29 eV (31%) too low and the 3 recombinations 0.28 eV (22%) too high. In rev-vdW-DF2, 29 differences between them of over 0.2 eV (0.87 on average) were 58% off, and 86% had the right sign. So rev-vdW-DF2 missed our pass mark (0.2 eV and 25%, with differences under 50% off and 85% right in sign). RPBE met it. Trends between faces are barely tested. No measured case had a halogen, a precursor or a large ligand, or was on Mo or a silicide.", "In all 26 whole reactions that were checked against tabulated enthalpies (of metal halides, carbonyls and RuO₄), all four methods put the way from the gaseous precursor to the film too far uphill, by a mean 1.6 to 1.9 eV a molecule (47% to 57% of the mean size). Their spread doesn't show this error, and how it's shared among the steps is unknown.", "That check is of clean faces. Among spectators only two values were checked, water's binding among O on Ru and CO's barrier to burning among O on Rh (with 0.44 of a layer, against the measured 0.5), and the mean absolute error was 0.18 eV (20% of the mean size) in rev-vdW-DF2, 0.33 (37%) in r²SCAN+rVV10, 0.18 (21%) in optB88-vdW and 0.27 (30%) in RPBE. These are too few for a pass.", "A lower arrangement may exist. A fragment that is no step's reactant has seldom had such a start.", "Of 161 random states and tops on covered faces, a search twice as long from another seed found one lower by over 0.1 eV for 29 (18%), by 1.12 eV at most, and only a higher one for 25. It found one for 1 of the 2 that had none.", "In 14 random cases with no spin in the narrower cells, VASP's r²SCAN+rVV10 gave the saddles' heights over their two ends within 0.008 eV of this program's on average (1.0% of their mean size), and 0.04 eV at worst."], "outcome": "The top is a saddle that was converged on DFT's forces, with a negative curvature along its mode. DFT relaxations from its two sides gave the structures before and after it. Those could stop at 0.05 eV/Å, so either may be a shelf and no true minimum.", "top_above_the_reactants_eV": {"covered": {"rev-vdW-DF2": 1.64, "r²SCAN+rVV10": 1.96, "optB88-vdW": 1.59, "RPBE": 1.41, "range": "0.55 eV, 33% of their mean size (0.37 eV without RPBE)"}, "clean": {"rev-vdW-DF2": 1.81, "r²SCAN+rVV10": 1.99, "optB88-vdW": 1.79, "RPBE": 2.06}}, "top_above_the_products_eV": {"covered": {"rev-vdW-DF2": 0.39, "r²SCAN+rVV10": 0.55, "optB88-vdW": 0.42, "RPBE": -0.19, "range": "0.74 eV, 191% of their mean size (0.16 eV without RPBE)"}, "clean": {"rev-vdW-DF2": 0.9, "r²SCAN+rVV10": 0.99, "optB88-vdW": 0.91, "RPBE": 1.05}}, "reaction_energy_eV": {"covered": {"rev-vdW-DF2": 1.26, "r²SCAN+rVV10": 1.41, "optB88-vdW": 1.17, "RPBE": 1.6, "range": "0.43 eV, 32% of their mean size (0.24 eV without RPBE)", "signs": "agree"}, "clean": {"rev-vdW-DF2": 0.9, "r²SCAN+rVV10": 1.0, "optB88-vdW": 0.87, "RPBE": 1.01}}, "rise_of_the_top_from_the_clean_face_eV": {"rev-vdW-DF2": -0.54, "r²SCAN+rVV10": -0.45, "optB88-vdW": -0.53, "RPBE": -0.84, "range": "0.39 eV, 66% of their mean size (0.09 eV without RPBE)", "signs": "agree"}, "rates": {"about": "By transition-state theory, at kT/h over the highest in free energy of the top and the two sides, with no tunnelling, diffusion or count of equivalent paths. Where two fragments meet, a constant is per site, and is to be multiplied by both coverages. The adsorbate's atoms vibrate harmonically on a rigid slab, with imaginary modes and those under 50 cm⁻¹ raised to that, which understates the entropy of what is loosely bound. They leave out the layer's own vibrations and the entropy of its arrangements.", "°C": [200, 300, 400], "forward": {"rev-vdW-DF2_zero_point_change_to_the_top_eV": -0.04, "rev-vdW-DF2_prefactor_over_the_top_at_300_°C_per_s": "5.1e+13", "log10_rate_constant_per_s": {"rev-vdW-DF2": [-3.4, -0.4, 1.8], "r²SCAN+rVV10": [-6.7, -3.1, -0.6], "optB88-vdW": [-2.8, 0.1, 2.2], "RPBE": [-4.3, -1.2, 0.9], "range": [3.9, 3.2, 2.8], "range_without_RPBE": [3.9, 3.2, 2.8]}}, "backward": {"rev-vdW-DF2_zero_point_change_to_the_top_eV": -0.03, "rev-vdW-DF2_prefactor_over_the_top_at_300_°C_per_s": "1.1e+14", "log10_rate_constant_per_s": {"rev-vdW-DF2": [10.2, 10.9, 11.4], "r²SCAN+rVV10": [8.4, 9.5, 10.2], "optB88-vdW": [9.9, 10.6, 11.2], "RPBE": [13.0, 13.1, 13.1], "range": [4.6, 3.6, 2.9], "range_without_RPBE": [1.8, 1.4, 1.2]}}}, "in_rev-vdW-DF2": {"apart": {"Ir(PF3)*": "Ir to 2 Ir and 3 P and 1 Si", "Ir*": "Ir to 2 Ir and 4 P and 1 Si", "PF3*": "P to 1 P and 1 Si"}, "along_the_path": {"before": {"eV_against_the_top_on_the_structures_mesh": -1.66, "parting_Ir1–P3_Å": 2.17, "bonded": "Ir to 2 Ir and 3 P and 1 Si"}, "top": {"eV_against_the_top_on_the_structures_mesh": 0.0, "parting_Ir1–P3_Å": 4.07, "bonded": "Ir to 2 Ir and 3 P and 1 Si"}, "after": {"eV_against_the_top_on_the_structures_mesh": -0.05, "parting_Ir1–P3_Å": 4.86, "bonded": "Ir to 2 Ir and 3 P and 1 Si"}}, "at_the_top": {"bonds_to_the_slab_Å": {"Ir1–P(l)": [2.23, 2.31, 2.56], "Ir1–Si(s)": [2.45], "Ir1–Ir(s)": [2.71, 2.82]}, "own_bonds_Å": {"F2–P3": 1.59, "P3–F4": 1.59, "P3–F5": 1.59}, "bader_charge_e": -0.44, "bader_charges_e": {"Ir1": -0.41, "F2": -0.8, "P3": 2.34, "F4": -0.79, "F5": -0.79}, "work_function_eV": {"the_layer_alone": 4.91, "with_it": 5.27}, "wavenumbers_cm-1": "24i 16 31 34 47 75 116 141 166 320 324 448 790 791 813", "structure_Å": "Ir1 0.00 0.00 1.27; F2 -1.05 -1.03 4.76; P3 -2.55 -0.68 4.36; F4 -3.28 -1.82 5.22; F5 -2.76 0.51 5.40; Ir(s) -1.11 -1.12 -1.06; Ir(s) 0.45 1.45 -0.97; Si(s) -1.86 1.23 0.28; P(l) 2.08 0.97 1.04; P(l) 2.22 -0.82 2.24; P(l) -0.33 -2.19 0.99"}}, "notes": ["Where a top lies below the reactants or the products, the barrier is only the rise to the higher of those."], "doubts": ["Some of these results are doubtful; see the notes after them."], "notes_on_the_results": {"doubts": ["Ir* moves an atom of the slab or the layer by 1.16 Å, so it doesn't simply lie on the face as that was cut.", "In rev-vdW-DF2 2 of 4 starts of Ir* didn't stay as they were. The lowest of those moved an atom of the surface by 2.1 Å, 0.05 eV below the given state, which may be short-lived.", "PF3* moves an atom of the slab or the layer by 1.3 Å, so it doesn't simply lie on the face as that was cut."]}, "run_times": ["a search for a fragment's layers with the learned potential PET-MAD (124 atoms): 3,946 s on 16 vCPUs (AMD EPYC).", "anneals by molecular dynamics, and relaxations with a learned potential, and not DFT (112 atoms): 99 s on one shared H100.", "relaxations with a learned potential, and not DFT (112 atoms): 1 s on one shared H100.", "rev-vdW-DF2 relaxation of a slab in our DFT code, 5 runs (112 atoms): 118 to 201 s each on 16 vCPUs (AMD EPYC).", "rev-vdW-DF2 single point on a slab in our DFT code, with a search for lower electronic states, 4 runs (112 to 117 atoms): 51 to 1,640 s each on 16 vCPUs (AMD EPYC, Intel Xeon).", "a search for a fragment's poses with the learned potential PET-MAD (117 atoms): 1,096 s on 16 vCPUs (AMD EPYC).", "a search for a step's saddles with the learned potential PET-MAD (117 atoms): 1,490 s on 16 vCPUs (AMD EPYC).", "rev-vdW-DF2 search for a saddle and its ends in our DFT code, with the learned potential PET-MAD choosing the steps (117 atoms): 6,092 s on 16 vCPUs (Intel Xeon).", "r²SCAN+rVV10 single point on a slab in our DFT code, with a search for lower electronic states, 2 runs (112 to 117 atoms): 167 to 218 s each on 16 vCPUs (AMD EPYC).", "optB88-vdW single point on a slab in our DFT code, with a search for lower electronic states, 2 runs (112 to 117 atoms): 46 to 97 s each on 16 vCPUs (AMD EPYC, Intel Xeon).", "RPBE single point on a slab in our DFT code, with a search for lower electronic states, 2 runs (112 to 117 atoms): 34 to 42 s each on 16 vCPUs (AMD EPYC).", "rev-vdW-DF2 force constants of an adsorbate by finite differences in our DFT code (117 atoms): 816 s on 16 vCPUs (AMD EPYC)."]}